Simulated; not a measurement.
{"formula": "KGdBeSe3", "space_group": "Cmcm", "property": "electric field gradients and quadrupole couplings", "method": {"name": "r²SCAN+rVV10", "program": "dft", "known_error": "In our tests on 74 crystals, none a known magnet or with a U, 83 quadrupole couplings lay typically 10% from the measured ones, but small ones can be far off, and in four salts with nearly degenerate d orbitals Fe's Mössbauer splittings were mostly 1.6 to 3 times too large."}, "notes": ["The gradients are for atoms at rest. Vzz is the tensor's principal value of largest size. A coupling is the size of eQVzz/h, for the isotope's tabulated quadrupole moment Q (Stone, IAEA, INDC(NDS)-0833, 2021). A site's number counts its element's sites in the structure's order.", "Spin–orbit coupling is left out, which can move the gradients at and beside Gd. In our tests it moved some heavy elements' by next to nothing, and Bi's in Bi₂Se₃ by over half.", "The gradient at Gd is less sure than the known error says: in our tests on three metals, Gd's was 0.4 to 1.6 times the measured one.", "The gradients are those of the magnetic state, whose order, uneven filling of the orbitals or slight distortion can give a site a gradient or an asymmetry that the structure's symmetry forbids. Where it makes a site's atoms differ, the largest is given. An NQR line leaves out the hyperfine field of that order, which would split it.", "The remaining notes are on the crystal's structure and ground state.", "The gap in r²SCAN+rVV10 is typically 20 to 30% too narrow, by our tests.", "r²SCAN+rVV10 can choose the wrong magnetic order, or give one to a crystal that really has none."], "structure": {"cell": {"a": 4.033, "b": 14.273, "c": 10.896}, "sites": [["K", "4c", 0, 0.2587, 0.25], ["Gd", "4a", 0, 0, 0], ["Be", "4c", 0, 0.542, 0.25], ["Se", "4c", 0, 0.9426, 0.25], ["Se", "8f", 0, 0.3723, 0.5799]], "relaxed_in": "r²SCAN+rVV10", "starting_structure": "a calculated one from the Open Quantum Materials Database"}, "values": {"sites": {"K": {"Vzz_1e21_V_per_m2": 0.45, "asymmetry": 0.54, "Vzz_axis": "along c", "isotope": "39K", "quadrupole_coupling_size_MHz": 0.661, "highest_NQR_line_MHz": 0.346}, "Gd": {"Vzz_1e21_V_per_m2": 8.39, "asymmetry": 0.27, "isotope": "155Gd", "quadrupole_coupling_size_MHz": 257, "highest_NQR_line_MHz": 130}, "Be": {"Vzz_1e21_V_per_m2": -0.39, "asymmetry": 0.48, "isotope": "9Be", "quadrupole_coupling_size_MHz": 0.494, "highest_NQR_line_MHz": 0.256}, "Se1": {"Vzz_1e21_V_per_m2": 12.7, "asymmetry": 0.48}, "Se2": {"Vzz_1e21_V_per_m2": 11.9, "asymmetry": 0.21}}}, "ground_state": {"method": "r²SCAN+rVV10", "program": "dft", "energy_above_hull_meV_per_atom": 62, "magnetic_order": "antiferromagnetic"}, "run_times": {"this_property": ["r²SCAN+rVV10 single point with electric field gradients (24 atoms, 72 k-points, spin-polarised): 1.9 min on 16 vCPUs (Intel Xeon)."]}}